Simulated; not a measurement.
{"formula": "Ca2GeSiN4", "space_group": "I-4", "property": "point defect", "of": {"defect": "C on N's site"}, "method": {"name": "r²SCAN supercell at one k-point, searched from several starting structures in PBEsol, relaxed in VASP, given its energies by single points in our DFT code, corrected for its size, and set against HSE06's band edges", "program": "VASP 6.6.1 for the supercells' structures, with our DFT code for their energies, our DFT code for the band edges and the permittivity, and pydefect 0.10.1 for the correction", "known_error": "Twenty-four acceptors' levels were 0.26 eV from measured ones on average, and mostly too deep; formation energies were 0.5 eV off for Schottky and Frenkel pairs, nearly all in halides, and a like calculation of neutral oxygen vacancies was 0.8 eV off. All those tests but the oxygen vacancies' had VASP's energies for the supercells, and not our DFT code's. The cells weren't relaxed again in our DFT code, which would usually change the energies only slightly. A capture's relaxation and emission peak are more sensitive to that."}, "notes": ["Charges from +3 to −1 were calculated, in a supercell of 64 atoms whose images lie 10.3 Å apart. There, at one mean-value k-point, away from Γ, VASP relaxed 16 defect structures with PBEsol, and then, with r²SCAN, the best at each charge that the defect held. A relaxation stops, often at its first step in the second functional, once it is predicted to gain under 4 meV more in the first or 8 meV in the second, and that gain is counted. One that runs out of steps may have up to 50 meV left. The size correction (after Kumagai and Oba) uses a static permittivity of 11 to 21 by axis.", "The remaining notes are on the crystal's structure and ground state.", "The gap in r²SCAN is typically 20 to 30% too narrow, by our tests."], "caution": "Some of these results are doubtful; see the notes after them.", "values": {"host_band_gap_eV": 5.01, "stable_charges": null, "transition_levels": [{"charges": "+3/+2", "above_valence_band_eV": null, "below_conduction_band_eV": null}, {"charges": "+2/+1", "above_valence_band_eV": null, "below_conduction_band_eV": null}, {"charges": "+1/0", "above_valence_band_eV": null, "below_conduction_band_eV": null}, {"charges": "0/-1", "above_valence_band_eV": 1.87, "below_conduction_band_eV": 3.14}], "formation_energy_with_fermi_level_at_valence_band_top_eV": {"+3": null, "+2": null, "+1": null, "0": 3.92, "-1": 5.79}, "formation_energy_with_fermi_level_in_mid_gap_eV": 3.28, "growth_for_these_energies": {"chemical_potentials_from_elements_at_0_K_eV": {"C": -0.9, "N": -0.79}, "in_equilibrium_with": ["the phases into which the crystal would decompose, in its place", "solid CaGeN₂ from our own calculations", "solid CaGe₂ from the Materials Project", "solid CaCN₂ from the Materials Project", "solid Ca₂GeN₂ from the Materials Project"]}, "unpaired_electrons": {"+3": null, "+2": null, "+1": 0, "0": 1, "-1": 0}, "capture_of_a_carrier": {"charge_before": 0, "captures": "electron", "zero_phonon_line_eV": 3.14, "relaxation_energy_eV": 0.73, "mean_phonon_energy_meV": 67, "huang_rhys_factor": null, "classical_barrier_to_nonradiative_capture_eV": null, "emission_peak_if_radiative_eV": 2.41, "emission_width_at_300_K_eV": 0.56}}, "structure": {"cell": {"a": 5.327, "c": 7.068}, "sites": [["Ca", "2a", 0, 0, 0], ["Ca", "2c", 0, 0.5, 0.25], ["Ge", "2b", 0, 0, 0.5], ["Si", "2d", 0, 0.5, 0.75], ["N", "8g", 0.1591, 0.2599, 0.6295]], "relaxed_in": "r²SCAN", "starting_structure": "a calculated one from the Open Quantum Materials Database"}, "ground_state": {"method": "r²SCAN", "program": "our DFT code", "energy_above_hull_meV_per_atom": 16, "magnetic_order": "none"}, "notes_on_the_results": {"notes": ["Aligned by the mean electrostatic potential, HSE06's valence-band top lies 0.56 eV below r²SCAN's, and its conduction-band bottom 0.11 eV above r²SCAN's, whose gap is 4.34 eV with the supercell's settings. Unless it is said below, a deep level stays put while those edges move, so its depth changes by that edge's shift.", "The formation energies and levels are from single points in our DFT code with r²SCAN, at the same k-point, on the structures that VASP relaxed: the perfect cell's and the defect's at charges of +3, +2, +1, 0 and −1, and also as the trapped hole distorts it. The elements' energies are our DFT code's too, as the chemical potentials are. The structures, the spins, the orbitals that decide which states count and the relaxation that follows a capture are VASP's. So are r²SCAN's own gap and band edges above, and the energy by which the perfect crystal traps a carrier, which therefore compares only roughly with the energies here.", "At a charge of −1, it has 1 Si at 1.81 Å, 1 Ge at 1.89 Å and 2 Ca at 2.43 Å, where N had 1 Si at 1.76 Å, 1 Ge at 1.86 Å and 2 Ca at 2.40 to 2.44 Å. At a charge of 0, with one unpaired electron and 59% of the atoms' spin on one C, it has 1 Si at 1.85 Å, 1 Ge at 1.92 Å and 3 Ca at 2.51 to 2.74 Å, where N had 1 Si at 1.76 Å, 1 Ge at 1.86 Å and 2 Ca at 2.40 to 2.44 Å, and lies 0.3 Å off the site. At a charge of +2, with one unpaired electron and 72% of the atoms' spin on one C and one N, it has 1 N at 1.47 Å, 1 Si at 1.82 Å and 1 Ge at 1.94 Å, where N had 1 Si at 1.76 Å, 1 Ge at 1.86 Å and 2 Ca at 2.40 to 2.44 Å (of which 2 Ca are now 2.69 to 2.97 Å away), and lies 0.7 Å off the site, and one N atom has moved 0.7 Å towards the defect's site. At a charge of +3, it has 1 N at 1.34 Å, 1 Si at 1.83 Å and 1 Ge at 1.97 Å, where N had 1 Si at 1.76 Å, 1 Ge at 1.86 Å and 2 Ca at 2.40 to 2.44 Å (of which 2 Ca are now 2.83 to 3.03 Å away), and lies 0.6 Å off the site, and one N atom has moved 0.9 Å towards the defect's site.", "At a charge of +1 it or the atoms near it can rearrange, but the best such structure that was found misses being stable by 0.38 eV where it comes nearest: it has 1 Si at 1.81 Å, 1 N at 1.89 Å, 1 Ge at 1.94 Å and 2 Ca at 2.50 to 2.66 Å, where N had 1 Si at 1.76 Å, 1 Ge at 1.86 Å and 2 Ca at 2.40 to 2.44 Å (of which 1 Ca is now 3.05 Å away), and lies 0.9 Å off the site.", "By these energies the crystal can't form from N₂ at 1000 K and 1 bar (−1.03 eV for N), so, of the growths that its competing phases allow, the one that needs the least of that gas is taken, whether or not it is the best. These energies put the crystal 15 meV per atom above its competing phases of other formulas, which is within the functional's error, so it is taken as level with them, which narrows the chemical potentials' range or fixes them.", "At a charge of 0 the defect can capture an electron from the conduction-band bottom, which frees 3.14 eV. The atoms then move, by 5.3 amu^½ Å in mass-weighted distance, and give 0.73 eV to phonons, so the emission peaks at 2.41 eV. Of that relaxation, 0.28 eV is the correction for the cell's size, mostly for the ions' polarisation beyond it. The motion and its forces are only those within the cell. By the forces that set off that motion, the phonons' mean energy is 67 meV. That makes the band 0.52 eV wide at half its height in the cold, and 0.56 eV at 300 K. The classical barrier to capture and the Huang–Rhys factor are too sensitive to the small forces that were left on the initial structure to be given. Any error in HSE06's gap passes into these energies. Stiff modes rule the phonons' mean energy, and far softer ones the atoms' motion, so a Huang–Rhys factor made from that energy couldn't be trusted. The electron is taken from its band's edge, though by this method it first traps itself in this crystal, by 0.82 eV, which would lower the zero-phonon line by as much. In our tests in GaN, this method's emission peaks were 0.15 to 0.9 eV too low.", "The closed shell at a charge of +1 came out unstable beside a stable open one, from whose structure it wasn't started. So a lower form or spin of it may have been missed, and its energy and levels aren't settled.", "These numbers aren't settled, and are only for information. With the Fermi level at the valence-band top, the formation energy came out at 3.25 eV at a charge of +1.", "Only the nearest neighbours are listed, so longer bonds may be left out. HSE06 often makes so wide a gap too narrow, by a few tenths of an eV or, in the widest, by over 2 eV, so levels may lie further from one edge or both than is given, and one just inside the true gap may be missed. The edges' error also passes into the formation energies of charged states, and of those with a shallow or localised carrier.", "At one or more charges, the potentials at the distant atoms, on which the correction for the supercell's size is aligned, disagree among themselves. So that correction is unusually uncertain there, and the values that it's likeliest to spoil aren't given.", "With two or more holes, this defect may have a lower structure than the search found, since the atoms around it can then bond or move in more ways than were tried. So the values that this is likeliest to change aren't given, and the others are for the structures that were found.", "The remaining notes are on the crystal's structure and ground state.", "The crystal lies 16 meV per atom above another structure of this formula, one from our own calculations in space group Pc."]}, "run_times": {"this_property": ["Our DFT code, r²SCAN single point (8 atoms, 108 k-points): 5 s on 4 vCPUs (AMD EPYC).", "Our DFT code, HSE06 single point with band energies (8 atoms, 4×4×4 k-mesh, bands at 2 k-points): 15 s on 16 vCPUs (AMD EPYC).", "Our DFT code, r²SCAN single point with band energies (8 atoms, 6×6×6 k-mesh, bands at 4 k-points): 7 s on 4 vCPUs (AMD EPYC).", "Our DFT code, r²SCAN DFPT Γ-point phonons, permittivity and Born charges with their ground state (8 atoms, 108 k-points, further k-points of its own for the field's response): 13 s on 16 vCPUs (AMD EPYC).", "pydefect, finite-size charge corrections, 31 runs: 2 to 4 s each on 4 vCPUs, summing to 71 s.", "Our DFT code, r²SCAN single point, 7 runs (64 atoms, 1 k-point): from 18 s (charged cell) to 35 s (spin-polarised) on 4 vCPUs (Intel Xeon), summing to 2.8 min.", "Our DFT code, r²SCAN single point with band energies (8 atoms, 6×6×6 k-mesh, bands at 18 k-points): 11 s on 4 vCPUs (Intel Xeon).", "Its runs, timed or not, include those on the perfect crystal, and any on an element, but not those behind its hull of competing phases."]}}